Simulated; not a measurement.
{"formula": "Cu2CdSiSe2S2", "space_group": "C2", "property": "core-level shift in X-ray photoemission", "of": {"line": "Cu 2p", "reference": "copper, in space group 225"}, "method": {"name": "r²SCAN without spin–orbit coupling, with a core electron taken out of one atom in a supercell of 48 atoms, and the valence electrons relaxed (ΔSCF). Our own script subtracts the reference crystal's result", "program": "VASP 6.6.1, with our DFT code and pydefect 0.10.1 for a charged supercell's images", "known_error": "In our tests on 31 lines of mostly covalent crystals with a gap and no oxygen or halogen, it missed the measured shifts by 0.3 eV on average, usually too high, and by about 0.9 in diamond, AlN and ZnS, while in ionic oxides most shifts were about 1 eV too high."}, "notes": ["The hole leaves the supercell charged. The screening part includes a correction of +0.28 eV for its periodic images, with the electrons' permittivity of 7.4 to 7.7 that our DFT code gives in r²SCAN.", "Counted from the valence band's top, as the known error's measurements of such crystals are too, a shift tells as much of that top as of the atom's charge. Counted from the Fermi level, as most spectra are, the line would lie higher by up to that top's real distance from the conduction band. The top is r²SCAN's, whose error differs between kinds of state, so a small shift between two crystals with unlike tops may be the functional's.", "A positive shift is a higher binding energy than the reference's. The initial-state part is from the level's depth in the ground state, and the screening part is positive where the hole is screened less well than in the reference. Satellites, vibrations and surfaces are left out.", "The level's depth is from the crystal's own cell, and the screening part from two runs of the supercell with the same settings, with the hole and without. There the hole's atom is a species of its own, and the others may have softer PAW files.", "The reference was calculated at its measured structure.", "The remaining notes are on the crystal's structure and ground state.", "r²SCAN puts Cu's and Ag's filled d levels too high, so such a compound's gap is typically 0.6 to 1.1 eV too narrow, and can close."], "structure": {"cell": {"a": 11.878, "b": 5.59, "c": 5.598, "beta": 117.18}, "sites": [["Cu", "4c", 0.2504, 0, 0.2791], ["Cd", "2a", 0, 0.4972, 0], ["Si", "2b", 0, 0.018, 0.5], ["Se", "4c", 0.1342, 0.7866, 0.8546], ["S", "4c", 0.1269, 0.2277, 0.4059]], "relaxed_in": "r²SCAN", "starting_structure": "a calculated one from the Open Quantum Materials Database"}, "values": {"binding_energy_from_the_valence_band_top_eV": 932.28, "binding_energy_shift_eV": -0.42, "initial_state_part_eV": -1.55, "screening_part_eV": 1.14, "counted_from": "the valence band's top", "reference_counted_from": "the Fermi level"}, "ground_state": {"method": "r²SCAN", "program": "our DFT code", "energy_above_hull_meV_per_atom": 12, "magnetic_order": "none"}, "run_times": {"this_property": ["Our DFT code, r²SCAN DFPT permittivity and Born charges with their ground state (8 atoms, 200 k-points, 8×8×8 k-mesh for the density and further k-points of its own for the field's response): 2.7 min on 16 vCPUs (Intel Xeon).", "pydefect, image-charge correction: 2 s on 4 vCPUs (AMD EPYC).", "Its runs, timed or not, include those on its reference."]}}